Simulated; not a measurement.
{"formula": "Ag2CdGeO4", "space_group": "I-4", "property": "Seebeck coefficient against doping and temperature", "of": {"carriers": "holes"}, "method": {"name": "Boltzmann equation at a constant relaxation time, on r²SCAN's bands with spin–orbit coupling", "program": "The DFT code and BoltzTraP2 26.3.1", "known_error": "In our tests on six undoped semimetals at 300 K, it had the wrong sign in four, and missed the measured coefficients by 9 to 177 μV/K. In later tests with the DFT code on ScAs and WSi₂, whose bands overlap by over 1 eV, it had the right signs, and missed their small coefficients by up to 7 μV/K. Our only test on a doped crystal whose bands overlap by over 0.1 eV in r²SCAN was Cu₃SbSe₄, which is really a semiconductor, and there it missed measured coefficients by up to 340 μV/K."}, "notes": ["BoltzTraP2 interpolated the bands from 138 k-points that symmetry leaves distinct, and misses further points near the edges by about 1 meV.", "Each mass is that of one parabolic band with as many holes and the same conductivity or Seebeck coefficient. Those are of the holes alone, and count the undoped crystal's own among them.", "The values without an axis are for grains of all orientations side by side.", "While one sign of carrier conducts, the coefficient depends on how the relaxation time changes with energy, and not on its length. The second set of values has scattering in proportion to the density of states, which in doped crystals missed measurements by more, nearly always falling short, and sometimes had the wrong sign. Among undoped semimetals it had the measured sign in CoSi, NbP, NbAs, TaAs and ScAs, but on r²SCAN's bands not in Fe₂VAl.", "Doping only moves the Fermi level in the static crystal's bands, which is crude at 10²¹ per cm³. Phonon drag and polarons are left out, and whether the crystal can be so doped or so heated isn't calculated.", "The remaining notes are on the crystal's structure and ground state.", "r²SCAN puts Cu's and Ag's filled d levels too high, so such a compound's gap is typically 0.8 to 1.5 eV too narrow, and can close."], "caution": "Some of these results are doubtful; see the notes after them.", "values": {"net_doping_per_cm3": [1e+18, 1e+19, 1e+20, 1e+21], "seebeck_coefficient_microvolt_per_K": {"300 K": [-18, -10, 47, 46], "600 K": [-40, -35, 20, 85], "900 K": [-57, -54, -23, 93]}, "seebeck_coefficient_with_scattering_by_density_of_states_microvolt_per_K": {"300 K": [-101, -108, -125, 2], "600 K": [-88, -91, -119, -60], "900 K": [-82, -84, -102, -141]}, "seebeck_coefficient_by_axis_microvolt_per_K": {"a": {"300 K": [-4, 6, 64, 46], "600 K": [-24, -17, 43, 85], "900 K": [-43, -40, -1, 99]}, "c": {"300 K": [-57, -55, -26, 51], "600 K": [-82, -81, -62, 84], "900 K": [-93, -93, -86, 54]}}, "conductivity_over_relaxation_time_1e18_per_ohm_m_s": {"300 K": [3.6, 3.6, 3.9, 15], "600 K": [5.8, 5.7, 5.4, 14], "900 K": [8.7, 8.5, 7.7, 12]}, "conductivity_over_relaxation_time_by_axis_1e18_per_ohm_m_s": {"a": {"300 K": [3.9, 3.9, 4.8, 21], "600 K": [6.3, 6.2, 6.3, 18], "900 K": [9.4, 9.2, 8.6, 15]}, "c": {"300 K": [3.0, 2.8, 2.2, 4.8], "600 K": [4.8, 4.6, 3.6, 4.7], "900 K": [7.3, 7.1, 5.8, 4.8]}}, "undoped_seebeck_coefficient_microvolt_per_K": {"300 K": -19, "600 K": -40, "900 K": -57}, "undoped_seebeck_coefficient_with_scattering_by_density_of_states_microvolt_per_K": {"300 K": -100, "600 K": -87, "900 K": -82}, "undoped_seebeck_coefficient_by_axis_microvolt_per_K": {"a": {"300 K": -5, "600 K": -25, "900 K": -43}, "c": {"300 K": -57, "600 K": -82, "900 K": -93}}, "undoped_conductivity_over_relaxation_time_1e18_per_ohm_m_s": {"300 K": 3.6, "600 K": 5.8, "900 K": 8.7}, "undoped_conductivity_over_relaxation_time_by_axis_1e18_per_ohm_m_s": {"a": {"300 K": 4.0, "600 K": 6.3, "900 K": 9.4}, "c": {"300 K": 3.0, "600 K": 4.8, "900 K": 7.3}}, "undoped_carriers_of_each_sign_per_cm3": {"300 K": 3.1e+19, "600 K": 5.4e+19, "900 K": 8.8e+19}, "fermi_level_below_the_valence_band_top_eV": {"300 K": [0.0, 0.0, 0.04, 0.2], "600 K": [-0.05, -0.04, 0.01, 0.17], "900 K": [-0.1, -0.09, -0.05, 0.13]}, "conductivity_mass_in_electron_masses": {"300 K": [1.3, 1.3, 1.4, 1.8], "600 K": [1.6, 1.6, 1.6, 2.1], "900 K": [2.0, 2.0, 2.1, 2.7]}, "seebeck_mass_in_electron_masses": {"300 K": [1.5, 1.5, 1.5, 1.6], "600 K": [1.6, 1.6, 1.6, 1.7], "900 K": [1.7, 1.7, 1.7, 1.7]}, "highest_power_factor_over_relaxation_time_1e10_W_per_m_K2_s": {"300 K": 3.9, "600 K": 9.8, "900 K": 10}, "doping_at_that_power_factor_per_cm3": {"300 K": 5e+20, "600 K": 1e+21, "900 K": 1e+21}, "seebeck_coefficient_at_that_power_factor_microvolt_per_K": {"300 K": 63, "600 K": 85, "900 K": 93}, "overlap_of_these_bands_eV": 0.12}, "structure": {"cell": {"a": 5.94, "c": 6.317}, "sites": [["Ag", "2a", 0, 0, 0], ["Ag", "2c", 0, 0.5, 0.25], ["Cd", "2b", 0, 0, 0.5], ["Ge", "2d", 0, 0.5, 0.75], ["O", "8g", 0.1602, 0.3208, 0.5863]], "relaxed_in": "r²SCAN", "starting_structure": "a calculated one from the Alexandria database"}, "ground_state": {"method": "r²SCAN", "program": "dft", "energy_above_hull_meV_per_atom": 72, "magnetic_order": "none"}, "notes_on_the_results": {"notes": ["The undoped crystal's own electrons and holes change the coefficient by 10 μV/K or more up to 10²⁰ per cm³ at 300 K, up to 10²⁰ at 600 K and up to 10²¹ at 900 K, and the second set's often at heavier doping and lower temperature too. Those values, of which some even have their sign reversed, hang on the overlap, and on giving electrons and holes the same relaxation time. r²SCAN can close a real gap. HSE06 gives these bands a gap of 0.83 eV.", "The bands have an overlap of 0.12 eV, against an overlap of 0.11 eV without spin–orbit coupling. A narrow gap or an overlap can change much with the method, and these results with it.", "Within 0.3 eV of their top, the valence bands have maxima at the zone-boundary point k = (0, 0, 1) (one valley). Here k is in the reciprocal axes of the conventional cell. Valleys with a barrier of under 15 meV between them count as one.", "If the real crystal has a gap, even HSE06 may leave it too narrow or closed, since the structure was relaxed without one, which can move the bonds that set it.", "The undoped values hang on the overlap, and the coefficient above all on the assumption that electrons and holes have the same relaxation time.", "The highest power factor is sought among the dopings of 10¹⁷ to 10²¹ per cm³ that give the coefficient the carriers' own sign, and leave the Fermi level within 0.5 eV of the overlap. At 600 and 900 K it is still rising at one of those limits. At 300, 600 and 900 K its coefficient is under 100 μV/K in size, so the carriers' own conduction of heat would leave a poor thermoelectric."]}, "run_times": {"this_property": ["r²SCAN+SOC single point with band energies, 3 runs (8 atoms, 500 k-points): from 18 s (bands at 30 k-points) to 25 s (bands at 96 k-points) on 16 vCPUs (AMD EPYC), summing to 63 s.", "BoltzTraP2, band interpolation and Boltzmann transport (8 atoms, 8 bands, 138 irreducible k-points): 9 s on 4 vCPUs (Intel Xeon).", "BoltzTraP2, band interpolation and search for valleys (8 atoms, 8 bands, 138 irreducible k-points): 4 s on 4 vCPUs (Intel Xeon).", "Together these used 18 vCPU-minutes."]}}